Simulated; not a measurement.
{"formula": "Ta2Cr3Co", "space_group": "R-3m", "property": "Bader charges", "method": {"name": "r²SCAN, with Bader's analysis of the density", "program": "our DFT code", "known_error": "In our tests on over 100 crystals, our DFT code's and VASP's mean charges of an element differed by 0.01 e in the median, and by about 0.3 e at most, in perchlorates, where our DFT code's match a calculation with all the electrons."}, "notes": ["A Bader charge is not an oxidation state: in a salt it's usually smaller, and in an alloy it also counts how the atoms share the space.", "Our own script averages the atoms' charges, and gives any maximum of the density on a bond between two like atoms of a non-metal or metalloid to those atoms.", "Electrons between the atoms, as in an electride, count as an atom's unless the density has a maximum there.", "The values leave out spin–orbit coupling.", "The remaining notes are on the crystal's structure and ground state.", "r²SCAN puts the magnetic metals Cr, Fe and Co too low in energy beside many of their compounds, so one that has been made can seem unstable, most of all where that element is among its competing phases.", "r²SCAN can give a metal moments that are too large, or that the real one lacks, and can choose the wrong order."], "values": {"mean_charges_e": {"Ta": 0.75, "Cr": -0.18, "Co": -0.95}, "mean_basin_volumes_Å3": {"Ta": 15.2, "Cr": 12.3, "Co": 13.6}}, "structure": {"cell": {"a": 4.808, "c": 12.128}, "sites": [["Ta", "6c", 0, 0, 0.3762], ["Cr", "9d", 0.5, 0, 0.5], ["Co", "3a", 0, 0, 0]], "relaxed_in": "r²SCAN", "starting_structure": "a calculated one from the Alexandria database"}, "ground_state": {"method": "r²SCAN", "program": "our DFT code", "energy_above_hull_meV_per_atom": 112, "magnetic_order": "ferromagnetic"}, "run_times": {"this_property": ["Our DFT code, r²SCAN single point with Bader charges (6 atoms, 10×10×10 k-mesh, spin-polarised): 71 s on 4 vCPUs (AMD EPYC)."]}}